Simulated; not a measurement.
{"material": "amorphous Sn₆₀In₄₀ oxide", "family": "amorphous oxide semiconductors", "design": {"base": "Sn", "second": "In", "second_percent": 40, "third": null, "third_percent": 0, "fourth": null, "fourth_percent": 0}, "nominal_atomic_percent": {"In": 14.29, "O": 64.29, "Sn": 21.43}, "method": "One cell of this glass, which learned potentials quenched from the melt and DFT then relaxed. One cell's values scatter about the glass's. Springs kept the hot anions from pairing. So fast a quench leaves more disorder than a real glass has, and the composition may really crystallise or unmix. VASP then calculated the cells in r²SCAN+rVV10 at one k-point, without spin. A learned potential proposes how the ions follow a strain or a field, and directions in which it slides are pinned. That can leave one cell's modulus a fifth too high. The moduli are Voigt's averages, an upper bound. Neighbours are counted within 1.32 times the cation's usual distance to its three nearest anions, and their means are over the cations. The mean bond length averages each kind of bond's median. The formation energy is from the elements' crystals and molecules, with no correction. The electrons' responses are plain r²SCAN's. The spectrum is of independent electrons on a finer mesh, with the empty bands raised by HSE06's shift. Tauc's line is fitted where α is 30,000 to 200,000 per cm, and no gap is given where it ends well below the cells' lowest transitions. The index is at 633 nm, from ε∞ in a finite field, with that spectrum's dispersion.", "check_against_measurements": {"summary": "Against measurements on dense films and bulk glasses of oxides and oxynitrides, this method's mean error, and its root-mean-square error in a change, were: density 1% low and 5% (45 cases); Young's modulus 18% low and 21% (29 cases); index 1% high and 3% (34 cases); dielectric constant κ 3% low and 37% (76 cases); Tauc gap 13% low and 23% (31 cases, and 1 with no value). Over amorphous materials of all sorts, they were 1% high and 2% for 50 bond lengths, and 1% high and 13% for 53 coordination numbers. No formation energy or thermal conductivity was compared.", "properties": {"density": {"bar": "met", "least_change_taken_as_resolved": "12%"}, "Young's modulus": {"bar": "missed, with an error in a change of 21% (23% among films), against a bar of 11% and 64% for predicting no change", "least_change_taken_as_resolved": "26%"}, "refractive index": {"bar": "missed, with an error in a change of 4.1% among films, against a bar of 3.5% and 19% for predicting no change", "least_change_taken_as_resolved": "7%"}, "dielectric constant κ": {"bar": "missed, with an error in a change of 37% (45% among films), against a bar of 15% and 90% for predicting no change", "least_change_taken_as_resolved": "57%"}, "mean bond length": {"bar": "missed, with an error in a change of 2.7% among films, against a bar of 2% and 22% for predicting no change", "least_change_taken_as_resolved": "4%"}, "mean coordination number": {"bar": "missed, with an error in a change of 13% (15% among films), against a bar of 10% and 69% for predicting no change", "least_change_taken_as_resolved": "17%"}}}, "atoms_in_the_cell": {"In": 14, "O": 63, "Sn": 21}, "density_g_per_cm3": 6.609, "youngs_modulus_gpa": 113.988, "mean_coordination": 5.8, "mean_bond_length_angstrom": 2.109, "formation_energy_ev_per_atom": -1.772, "bulk_modulus_gpa": 111.591, "shear_modulus_gpa": 42.861, "failures": [], "structure_from_the_learned_potential": {"cubic_cell_side_angstrom": 10.881, "positions_angstrom": {"In": [[3.217, 4.407, 0.916], [9.08, 4.912, 10.241], [5.981, 2.198, 4.094], [1.863, 5.229, 8.212], [4.904, 4.595, 6.133], [8.108, 2.098, 1.431], [7.724, 8.352, 5.07], [8.318, 1.592, 8.832], [10.644, 10.511, 8.028], [9.042, 7.296, 1.667], [1.739, 7.261, 3.536], [4.172, 7.23, 9.583], [8.95, 1.471, 5.324], [10.698, 7.439, 6.877]], "O": [[10.741, 0.49, 4.6], [4.286, 2.919, 10.629], [4.064, 3.67, 7.878], [1.875, 1.342, 5.831], [5.121, 5.468, 10.092], [8.947, 3.652, 8.659], [4.818, 5.099, 2.07], [8.2, 10.465, 4.499], [3.298, 9.133, 5.4], [1.384, 3.295, 0.739], [9.291, 3.691, 5.618], [0.837, 7.083, 8.692], [9.628, 1.203, 7.294], [10.614, 5.953, 0.543], [1.697, 0.509, 8.603], [9.048, 8.655, 6.688], [4.028, 0.735, 7.728], [7.265, 6.004, 2.676], [3.686, 6.307, 7.642], [4.001, 8.888, 8.188], [3.53, 8.043, 2.949], [2.743, 0.192, 3.656], [9.344, 9.341, 9.252], [2.716, 8.62, 10.459], [8.213, 2.668, 3.472], [6.307, 8.003, 6.711], [6.204, 4.275, 4.497], [9.545, 3.552, 0.983], [9.193, 8.114, 3.508], [10.015, 5.237, 3.449], [1.565, 3.148, 8.83], [1.0, 6.511, 5.274], [4.104, 2.773, 5.208], [1.82, 5.629, 2.24], [5.332, 0.244, 4.974], [6.103, 1.887, 2.023], [4.367, 6.342, 5.042], [10.675, 8.616, 0.787], [2.479, 5.856, 10.321], [5.947, 8.426, 3.955], [3.482, 2.544, 2.309], [10.56, 5.337, 7.125], [0.886, 9.322, 6.792], [5.059, 10.762, 10.366], [7.997, 6.471, 0.141], [0.952, 3.358, 3.757], [1.93, 4.032, 6.386], [7.944, 9.174, 1.144], [9.747, 0.377, 1.873], [8.193, 6.127, 5.482], [8.57, 6.574, 8.449], [7.005, 1.986, 5.968], [7.907, 0.752, 10.713], [6.313, 1.956, 8.583], [6.215, 8.258, 9.67], [7.227, 10.439, 7.853], [4.986, 10.347, 1.946], [6.48, 4.69, 7.576], [7.061, 3.845, 10.809], [2.663, 0.631, 0.144], [10.432, 0.841, 10.017], [0.79, 9.09, 3.738], [5.474, 7.465, 1.193]], "Sn": [[6.061, 9.286, 0.525], [8.453, 4.997, 7.187], [9.834, 10.021, 3.427], [1.543, 10.306, 5.183], [4.399, 9.798, 3.771], [1.074, 7.372, 10.641], [4.474, 1.298, 0.987], [5.619, 3.684, 9.22], [6.361, 5.577, 0.794], [9.4, 10.238, 0.177], [2.705, 2.284, 7.351], [7.673, 8.449, 8.254], [5.885, 0.678, 6.966], [4.323, 7.823, 6.506], [8.109, 4.678, 4.05], [2.586, 2.196, 4.04], [0.293, 4.586, 5.312], [0.214, 4.381, 1.966], [3.312, 10.352, 9.34], [5.127, 6.762, 3.179], [1.238, 1.827, 10.279]]}}, "structure_relaxed_by_dft": {"cubic_cell_side_angstrom": 10.868, "positions_angstrom": {"In": [[3.211, 4.398, 0.917], [9.084, 4.904, 10.224], [5.968, 2.188, 4.091], [1.864, 5.222, 8.204], [4.881, 4.591, 6.124], [8.095, 2.1, 1.425], [7.716, 8.351, 5.059], [8.311, 1.583, 8.835], [10.621, 10.482, 8.004], [9.045, 7.271, 1.683], [1.738, 7.253, 3.527], [4.177, 7.228, 9.574], [8.941, 1.478, 5.314], [10.68, 7.428, 6.869]], "O": [[10.731, 0.499, 4.598], [4.281, 2.915, 10.615], [4.051, 3.669, 7.875], [1.869, 1.336, 5.829], [5.134, 5.469, 10.068], [8.936, 3.638, 8.648], [4.813, 5.094, 2.055], [8.182, 10.461, 4.485], [3.288, 9.114, 5.388], [1.384, 3.28, 0.741], [9.281, 3.685, 5.609], [0.84, 7.088, 8.681], [9.608, 1.192, 7.28], [10.622, 5.945, 0.543], [1.682, 0.493, 8.598], [9.041, 8.657, 6.679], [4.018, 0.746, 7.731], [7.255, 6.004, 2.677], [3.683, 6.294, 7.63], [3.992, 8.886, 8.168], [3.526, 8.031, 2.933], [2.741, 0.193, 3.643], [9.333, 9.32, 9.247], [2.71, 8.624, 10.445], [8.203, 2.671, 3.463], [6.297, 8.002, 6.694], [6.183, 4.273, 4.489], [9.546, 3.537, 0.972], [9.194, 8.102, 3.52], [9.993, 5.236, 3.433], [1.55, 3.144, 8.815], [0.986, 6.502, 5.261], [4.093, 2.763, 5.209], [1.827, 5.607, 2.251], [5.315, 0.235, 4.98], [6.095, 1.884, 2.02], [4.347, 6.336, 5.026], [10.671, 8.612, 0.785], [2.487, 5.855, 10.31], [5.944, 8.415, 3.94], [3.482, 2.545, 2.315], [10.548, 5.325, 7.131], [0.888, 9.301, 6.77], [5.054, 10.749, 10.348], [8.008, 6.459, 0.143], [0.942, 3.349, 3.754], [1.934, 4.032, 6.367], [7.943, 9.144, 1.15], [9.744, 0.377, 1.873], [8.18, 6.121, 5.477], [8.555, 6.57, 8.435], [6.993, 1.989, 5.963], [7.878, 0.726, 10.715], [6.306, 1.951, 8.58], [6.21, 8.25, 9.658], [7.212, 10.425, 7.863], [4.985, 10.338, 1.944], [6.468, 4.676, 7.559], [7.06, 3.835, 10.805], [2.658, 0.639, 0.15], [10.397, 0.849, 10.011], [0.793, 9.081, 3.722], [5.466, 7.464, 1.183]], "Sn": [[6.065, 9.287, 0.524], [8.438, 4.987, 7.181], [9.825, 10.011, 3.425], [1.542, 10.293, 5.17], [4.394, 9.781, 3.762], [1.079, 7.37, 10.628], [4.464, 1.298, 0.989], [5.614, 3.679, 9.21], [6.362, 5.578, 0.786], [9.391, 10.219, 0.184], [2.7, 2.284, 7.34], [7.662, 8.438, 8.244], [5.876, 0.678, 6.963], [4.317, 7.814, 6.496], [8.09, 4.672, 4.045], [2.577, 2.191, 4.038], [0.287, 4.582, 5.308], [0.216, 4.368, 1.966], [3.309, 10.344, 9.332], [5.121, 6.751, 3.17], [1.226, 1.82, 10.265]]}}, "run_times": ["melt and quench on the learned potential PET-MAD-S 1.6, 6 runs (98 atoms): 6,487 to 17,999 s each on 4 vCPUs (AMD EPYC).", "r²SCAN+rVV10 relaxation in VASP, 6 runs (98 atoms): 391 to 2,190 s each on 16 vCPUs (AMD EPYC, Intel Xeon).", "r²SCAN response to a field in VASP, 4 runs (98 atoms): 2,115 to 4,206 s each on 16 vCPUs (AMD EPYC).", "r²SCAN+rVV10 force constants in VASP, 4 runs (98 atoms): 833 to 1,812 s each on 16 vCPUs (AMD EPYC, Intel Xeon).", "r²SCAN+rVV10 elastic constants in VASP, 6 runs (98 atoms): 1,360 to 2,869 s each on 16 vCPUs (AMD EPYC, Intel Xeon).", "HSE06 levels in VASP, 4 runs (98 atoms): 225 to 320 s each on 16 vCPUs (AMD EPYC, Intel Xeon).", "r²SCAN optical spectrum in VASP, 4 runs (98 atoms): 1,188 to 1,958 s each on 16 vCPUs (AMD EPYC, Intel Xeon)."]}